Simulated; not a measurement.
{"formula": "Cs2KPu3O12", "space_group": "R-3m", "property": "refractive index and optical absorption", "method": {"name": "r²SCAN by independent particles, moved to HSE06's gap, without excitons, local fields, phonons or spin–orbit coupling", "program": "dft", "known_error": "We have no test on magnets, and in our tests on 54 other crystals with direct gaps over 1.2 eV, it missed the refractive index measured below the gap by 3% on average."}, "notes": ["Spin–orbit coupling, which is left out, splits a partly filled f shell, and may change the gap and this spectrum markedly.", "The onsets share the error of HSE06's gap. We have no test on such magnets, and in our tests on four magnetic dioxides of actinides HSE06 missed the measured gap by 0.3 eV on average.", "Coordinates of k are in the reciprocal axes of the conventional cell.", "The remaining notes are on the crystal's structure and ground state.", "A partly filled 5f shell has several states in r²SCAN, and a calculation can end in one that is up to 0.1 eV per atom above the lowest, with another gap and another ranking of the magnetic orders.", "r²SCAN puts the filled 5f levels of plutonium too high and the empty ones too low, so the real gap may be much wider than r²SCAN's, as it was by 1.5 to 2 eV in our tests of three dioxides.", "With spin–orbit coupling a gap in r²SCAN is usually too narrow, so it needn't be nearer the real one than the gap without.", "r²SCAN can choose the wrong magnetic order, or give one to a crystal that really has none."], "caution": "Some of these results are doubtful; see the notes after them.", "structure": {"cell": {"a": 7.978, "c": 18.128}, "sites": [["Cs", "6c", 0, 0, 0.3937], ["K", "3a", 0, 0, 0], ["Pu", "9d", 0.5, 0, 0.5], ["O", "18h", 0.1273, 0.8727, 0.1504], ["O", "18h", 0.1447, 0.8553, 0.7357]], "relaxed_in": "r²SCAN", "starting_structure": "a calculated one from the Alexandria database"}, "values": {"refractive_index_at_long_wavelengths": 2.14, "electronic_permittivity": 4.6, "refractive_index_at_589_nm": 2.32, "refractive_index_at_589_nm_by_polarisation": {"across c": 2.43, "along c": 2.08}, "birefringence_at_long_wavelengths": 0.185, "birefringence_at_589_nm": 0.356, "abbe_number": null, "onset_of_direct_absorption_at_1_per_μm_eV": 2.9, "onset_above_band_gap_eV": 0.44, "onset_of_direct_absorption_at_10_per_μm_eV": 2.99, "direct_absorption_at_589_nm_per_μm": 0, "efficiency_of_an_ideal_solar_cell_0.5_μm_thick_by_direct_absorption_percent": 6.1}, "ground_state": {"method": "r²SCAN", "program": "dft", "energy_above_hull_meV_per_atom": 23, "magnetic_order": "ferrimagnetic", "kind_of_order_is_decided_in_this_method": false}, "notes_on_the_results": {"notes": ["Every transition is moved up by 1.32 eV, which makes the least direct gap 2.54 eV, as in HSE06. The band gap in HSE06 is 2.46 eV, and without phonons nothing is absorbed between the two.", "The transition across r²SCAN's least direct gap, at the zone-boundary point k = (0, 0, 1.5), is forbidden or nearly so: its Kane energy 2|p|²/m is under 0.01 eV. The first transition at that point whose mean Kane energy is 1 eV or more lies 1.88 eV higher.", "Direct absorption that is under 1 per μm, but can still matter in a thick piece, begins at the least direct gap of 2.54 eV.", "Some polarisation reaches 1 per μm at 2.88 eV, and at 3.29 eV all of them do, a spread of 0.41 eV. By axis, it is first reached at 2.89 eV across c and 3.28 eV along c.", "Up to 10 eV, the mean ε₂, smoothed by 0.1 eV, has peaks of 5.3 at 3.4 eV and 3.1 at 6.6 eV.", "The mean index rises by 0.2069 from 656 to 486 nm, for an Abbe number of 6.4, which doesn't count, since the crystal absorbs at or near those wavelengths.", "Sunlight (AM1.5G) offers 6.6 mA/cm² above the band gap of 2.46 eV, of which a film 500 nm thick on a mirror, with no reflection at its front, absorbs 3.1 by direct transitions. With only the radiative loss of a perfect absorber with that gap, a film's efficiency would be 6.1%. That is as uncertain as the absorption near the edge.", "The shift exceeds the gap that it corrects, so the strength of the absorption near the edge is uncertain. Where that absorption is strong, the index is uncertain too, even at long wavelengths. In a magnet one shift for all transitions is crude, and those within an ion's own shell, which colour many such crystals, are missing. With Pu, spin–orbit coupling could lower the edge by anything from almost nothing to about 1.2 eV, and no value from this spectrum is corrected for that. If p, d or f levels of Pu form a band edge, spin–orbit coupling mixes them, which can brighten a weak or forbidden transition, though not one that parity forbids, and can shrink the spread between polarisations. r²SCAN misplaces the f levels of Pu, so the transitions from or to them are unreliable.", "The order of its spins splits polarisations that the given structure makes alike, so the spread of the onsets is unsure, and the birefringence may owe something to that order.", "The remaining notes are on the crystal's structure and ground state.", "The ground state's moments on plutonium are the spins alone, without the orbital moments that spin–orbit coupling brings. The real moments on plutonium, and their order, may be quite different, or they may vanish.", "The magnetic order is undecided, since the lowest states are too close to rank with confidence."]}, "run_times": {"this_property": ["HSE06 single point with band energies, 2 runs (18 atoms, 3×3×3 k-mesh, bands at 5 k-points, spin-polarised): 4.7 to 4.8 min each on 16 vCPUs (Intel Xeon).", "PBEsol+U single point, 2 runs (18 atoms, 2×2×2 k-mesh, spin-polarised): 9 to 12 s each on 4 vCPUs (AMD EPYC).", "PBEsol+U search for the lowest filling of the orbitals (18 atoms, 2×2×2 k-mesh, spin-polarised, light settings): 11 s on 4 vCPUs (AMD EPYC).", "r²SCAN single point with independent-particle optics, 2 runs (18 atoms, 128 k-points, spin-polarised): 64 s (1 k-point for the optics, 61 empty bands) and 28 min (102 empty bands, k·p interpolation between the k-points) on 16 vCPUs (Intel Xeon).", "Together these used 10 vCPU-hours."]}}